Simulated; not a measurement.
{"subject": "Segregation of Cu in place of Ni to the coincidence interface of Pnma NiSi(010) with Ta-terminated WC-type TaN(0001)", "series": ["Guests in place of Ni at the coincidence interface of Pnma NiSi(010) with Ta-terminated WC-type TaN(0001), in which the guest changes", "Cu in place of Ni at the interfaces of NiSi (MnP type), in which the other material or the faces that meet changes"], "method": "Plane-wave PAW r²SCAN, at a cutoff of 510 eV, with no spin–orbit coupling, zero-point energy or entropy. The periodic cell has 277 sites and one guest for every 1.42 nm² of the interface, 7.6 Å from its images. Its size is fixed, and its second interface, whose atoms are held, is 12.4 Å away across the NiSi. The learned potential PET-MAD proposed forms at the interface from 97 starts. r²SCAN relaxed 10 of those forms, mostly the likeliest to be lowest. The perfect crystal, in a cell of 96 sites, was searched likewise. Throughout, the perfect crystal included, the guest replaces one Ni atom. It may prefer another sort of site, which isn't compared here. A guest beside a vacancy wasn't tried, and a large one may lie lower there. Nor was it tried on the sites of the TaN or inside that, where it may lie lower. Relaxations ran to 0.015 eV/Å, looser than the program's default, on 3 k-points with a Gaussian smearing of 0.25 eV. Each energy is a single point on 19 k-points, at a smearing of 0.15 eV, with a search for lower electronic states, extrapolated to no smearing. In those the program solves a few k-points and interpolates to the rest, which isn't its default, and the search's trials take a coarser mesh. The other cells' meshes are about as dense. The other methods are such single points on r²SCAN's lowest structures, scaled to their own volume of NiSi: PBEsol (480 eV, lengths × 0.9978) and RPBE (480 eV, lengths × 1.0162). Neighbours are an element's atoms up to 1.25 times as far as its nearest. A segregation energy is a form's energy less that of the guest's lowest form in the perfect crystal, so a negative one means that the interface binds it. Whether the guest would dissolve or precipitate isn't tested.", "known_errors": "In our tests on 6 cases at interfaces, twice the area moved the lowest segregation energy by 0.04 eV on average (8% of the mean size, and at most 0.11 eV), and the change in the work of separation by 0.07 eV on average (8% of the mean size, and at most 0.18 eV). Harder searches on other potentials found a form over 0.05 eV lower, in the bulk or at the interface, in none of 20 random cases, and on the faces in 4 of 20. None of those tests had a compound wire or SiO2. ", "lab_check": "Too few measurements could be compared to pass or fail our segregation energies at interfaces. Against the only one, a loosely measured enthalpy at Al's interface with Al₂O₃, r²SCAN bound the guest too weakly, by 57% of the measured size.", "clean_interface": {"method": "r²SCAN", "surface_cells_of_wire_and_partner": [5, 19], "angle_between_their_shortest_lattice_vectors_deg": 7.4, "wire_strain_percent": 0, "partner_principal_strains_percent": [3.5, -3.0], "wire_thickness_A": 12.4, "partner_thickness_A": 10.9, "wire_atoms_in_a_full_layer": 20, "wire_atoms_added_at_the_interface": 4, "wires_outer_layers": [{"atoms": 24, "spacing_from_the_partners_first_layer_A": 2.2}], "pairs_across_the_interface": {"Ni-N": {"shortest_A": 3.49}, "Ni-Ta": {"shortest_A": 2.49, "within_3.53_A": {"pairs_per_nm2": 27.4, "mean_A": 2.88}}, "Si-N": {"shortest_A": 3.63}, "Si-Ta": {"shortest_A": 2.53, "within_3.37_A": {"pairs_per_nm2": 25.3, "mean_A": 2.79}}}, "work_of_separation_J_m2": 4.55, "parted_face": "The faces keep the interface's own arrangement or number of atoms, so they aren't both perfect.", "work_of_adhesion_against_a_perfect_face_J_m2": 4.51, "work_of_parting_one_layer_within_the_wire_J_m2": 3.08, "found_by": "learned potentials' searches over translations and the number of the wire's formula units, with the lowest forms relaxed in r²SCAN. The orientation and termination were chosen, and the interface was kept sharp.", "antisites": "The clean interface already has Si near a site of the crystal's Ni (1.1 Å from the plane). Sites here are named by their atoms in the clean cell. So a guest or vacancy in such an atom's place is really on the other sublattice, and its binding includes that antisite's removal, while the other element in its place restores the crystal's order."}, "in_the_perfect_crystal": [{"form": "in place of Ni", "r²SCAN": {"site_without_the_guest": {"neighbours": "6 Si at a mean 2.34 Å and 4 Ni at a mean 2.67 Å", "Voronoi_volume_A3": 11.5}, "guest_to_neighbours_A": {"Si": [2.32, 2.38, 2.38, 2.44, 2.44, 2.44], "Ni": [2.62, 2.65, 2.66, 2.66]}, "guest_Voronoi_volume_A3": 12.0, "largest_move_of_the_host_A": 0.07, "guest_Bader_charge_e": -0.25}}], "at_the_interface": [{"form": "in place of Ni, 1.2 Å from the plane (the roomiest site)", "such_places_per_nm2": 0.7, "r²SCAN": {"site_without_the_guest": {"neighbours": "4 Si at a mean 2.39 Å, 3 Ni at a mean 2.58 Å and 3 Ta at a mean 2.85 Å", "Voronoi_volume_A3": 13.2}, "guest_to_neighbours_A": {"Si": [2.35, 2.48, 2.5, 2.57], "Ni": [2.41, 2.62, 2.7], "Ta": [2.74, 2.85, 2.94]}, "guest_Voronoi_volume_A3": 13.7, "largest_move_of_the_host_A": 0.12, "guest_Bader_charge_e": -0.26, "segregation_energy_eV": -0.7}}, {"form": "in place of Ni, 1.1 Å from the plane", "such_places_per_nm2": 0.7, "r²SCAN": {"site_without_the_guest": {"neighbours": "3 Si at a mean 2.31 Å, 3 Ni at a mean 2.52 Å and 3 Ta at a mean 2.80 Å", "Voronoi_volume_A3": 12.6}, "guest_to_neighbours_A": {"Si": [2.34, 2.42, 2.42], "Ni": [2.41, 2.45, 2.66], "Ta": [2.63, 2.75, 3.21]}, "guest_Voronoi_volume_A3": 13.3, "largest_move_of_the_host_A": 0.14, "guest_Bader_charge_e": -0.34, "segregation_energy_eV": -0.66}}, {"form": "in place of Ni, 1.2 Å from the plane", "such_places_per_nm2": 0.7, "r²SCAN": {"site_without_the_guest": {"neighbours": "5 Si at a mean 2.42 Å, 3 Ni at a mean 2.63 Å and 3 Ta at a mean 2.95 Å", "Voronoi_volume_A3": 12.7}, "guest_to_neighbours_A": {"Si": [2.4, 2.41, 2.49, 2.63, 2.7], "Ni": [2.48, 2.55, 2.91], "Ta": [2.68, 2.9, 3.17]}, "guest_Voronoi_volume_A3": 13.6, "largest_move_of_the_host_A": 0.25, "guest_Bader_charge_e": -0.23, "segregation_energy_eV": -0.57}}, {"form": "in place of Ni, 1.1 Å from the plane", "such_places_per_nm2": 0.7, "r²SCAN": {"site_without_the_guest": {"neighbours": "4 Si at a mean 2.35 Å, 3 Ni at a mean 2.57 Å and 3 Ta at a mean 2.85 Å", "Voronoi_volume_A3": 12.5}, "guest_to_neighbours_A": {"Si": [2.29, 2.33, 2.35, 2.6], "Ni": [2.38, 2.52, 2.71], "Ta": [2.64, 2.82, 3.2]}, "guest_Voronoi_volume_A3": 12.9, "largest_move_of_the_host_A": 0.11, "guest_Bader_charge_e": -0.4, "segregation_energy_eV": -0.48}}, {"form": "in place of Ni, 1.1 Å from the plane", "such_places_per_nm2": 0.7, "r²SCAN": {"site_without_the_guest": {"neighbours": "5 Si at a mean 2.38 Å, 2 Ni at a mean 2.68 Å and 3 Ta at a mean 2.80 Å", "Voronoi_volume_A3": 12.8}, "guest_to_neighbours_A": {"Si": [2.32, 2.41, 2.41, 2.6, 2.66], "Ni": [2.44, 2.81], "Ta": [2.79, 2.79, 2.82]}, "guest_Voronoi_volume_A3": 13.6, "largest_move_of_the_host_A": 0.18, "guest_Bader_charge_e": -0.38, "segregation_energy_eV": -0.46}}, {"form": "in place of Ni, 0.9 Å from the plane (the tightest site)", "such_places_per_nm2": 0.7, "r²SCAN": {"site_without_the_guest": {"neighbours": "3 Si at a mean 2.22 Å, 4 Ni at a mean 2.52 Å and 3 Ta at a mean 2.66 Å", "Voronoi_volume_A3": 11.2}, "guest_to_neighbours_A": {"Si": [2.24, 2.25, 2.38], "Ni": [2.38, 2.46, 2.47, 2.65], "Ta": [2.55, 2.56, 2.91]}, "guest_Voronoi_volume_A3": 11.5, "largest_move_of_the_host_A": 0.08, "guest_Bader_charge_e": -0.63, "segregation_energy_eV": -0.44}}, {"form": "in place of Ni, 1.3 Å from the plane", "such_places_per_nm2": 0.7, "r²SCAN": {"site_without_the_guest": {"neighbours": "5 Si at a mean 2.42 Å, 3 Ni at a mean 2.67 Å and 3 Ta at a mean 2.92 Å", "Voronoi_volume_A3": 12.9}, "guest_to_neighbours_A": {"Si": [2.39, 2.42, 2.55, 2.57, 2.63], "Ni": [2.59, 2.65, 2.71], "Ta": [2.74, 2.89, 3.0]}, "guest_Voronoi_volume_A3": 13.5, "largest_move_of_the_host_A": 0.11, "guest_Bader_charge_e": -0.19, "segregation_energy_eV": -0.43}}], "lowest_form": {"segregation_energy_eV": {"r²SCAN": -0.7, "PBEsol": -0.67, "RPBE": -0.64}, "agreement": "The methods agree on the sign. In r²SCAN, PBEsol and RPBE the interface binds the guest. They span 0.06 eV, or 9% of the largest."}, "cohesion": {"method": "The cell is parted between its two materials by 13 Å of vacuum, with a dipole correction, and relaxed. The change in the work of separation is the guest's energy on the faces less that in its lowest form at the interface (Rice and Wang's measure), so a positive one strengthens it and a negative one embrittles it. This is ideal brittle parting, with no plasticity, and it matters only as far as the guest gathers there. r²SCAN relaxed 14 forms on the faces, all but one from the potential. The two materials stay joined at the cell's second interface.", "lab_check": "This sort missed its lab check, of the sign of a guest's effect on adhesion. With the guest in the lowest form that counted on either face, r²SCAN (in some cases r²SCAN+rVV10) had the right sign in 12 of 13 cases where it lowers a measured adhesion, and in 6 of 11 where it raises one (3 of 11 before we found values on oxides' faces unsound, and stopped counting them). With the guest kept on the wire's face those were 9 of 13 and 9 of 11. Most of the measurements are loose, and a bare face can be far more reactive than a real one.", "doubts": ["Some of these results are doubtful; see the notes after them."], "with_the_guest_on_the_face_of_the_wire": {"form": "in place of Ni, 0.3 Å beyond the outermost plane of the face of NiSi", "r²SCAN": {"site_without_the_guest": {"neighbours": "3 Si at a mean 2.20 Å and 4 Ni at a mean 2.52 Å"}, "guest_off_that_site_A": 0.34, "guest_to_neighbours_A": {"Si": [2.23, 2.3, 2.54], "Ni": [2.38, 2.58, 2.75, 2.93]}, "largest_move_of_the_host_A": 0.1, "guest_Bader_charge_e": -0.08, "change_in_work_function_eV": 0.0, "segregation_energy_eV": -0.94}, "change_in_work_of_separation_eV_per_guest": {"r²SCAN": -0.24, "PBEsol": -0.26, "RPBE": -0.26}, "at_this_coverage": {"r²SCAN": {"J_m2": -0.03, "percent_of_the_clean_work": -0.6}}, "agreement": "The methods agree on the sign. In r²SCAN, PBEsol and RPBE it lowers the work of this parting, which isn't the easiest. They span 0.02 eV, or 8% of the largest."}, "with_the_guest_on_the_face_of_the_other_material": {"form": "1.9 Å beyond the outermost plane of the face of TaN, with one Ni site left empty on the other face", "r²SCAN": {"site_without_the_guest": {"neighbours": "3 Si at a mean 2.20 Å and 4 Ni at a mean 2.52 Å"}, "guest_to_neighbours_A": {"Ta": [2.58, 2.59, 2.6], "N": [3.38]}, "largest_move_of_the_host_A": 0.2, "guest_Bader_charge_e": -0.42, "change_in_work_function_eV": -0.25, "segregation_energy_eV": -1.1}, "change_in_work_of_separation_eV_per_guest": {"r²SCAN": -0.4, "PBEsol": -0.37}, "at_this_coverage": {"r²SCAN": {"J_m2": -0.05, "percent_of_the_clean_work": -1.0}}}, "notes_on_the_results": {"doubts": ["In r²SCAN, on the faces, the cell without the guest is magnetic, which may be an artefact.", "The clean NiSi parts more easily within itself, so this isn't where the joint would break, and its own atoms may also gain by staying on the other face."]}}, "structure": {"about": "The lowest form at the interface, relaxed in r²SCAN, in Å, from the guest outwards. The interface is normal to z.", "cell": [[5.11, 5.57, 0.0], [-15.33, 11.14, 0.0], [-0.8, 1.39, 23.283]], "atoms": "Cu 0.00 0.00 0.00; Si 2.30 0.45 0.16; Ni -2.13 1.11 0.13; Si 1.09 -2.23 0.08; Si -1.78 -0.18 -1.74; Si 0.81 1.56 -1.88; Ni -0.23 -1.85 -1.84; Ni 1.12 2.45 0.19; Ta -0.45 1.43 2.29; Ta 1.44 -0.87 2.30; Ta -1.52 -1.16 2.24; Si -1.36 -2.96 0.05; Si -1.09 3.20 0.24; Si -3.36 -0.86 0.10; Ni -0.30 0.31 -3.48; Si 3.09 -0.25 -1.98; N -0.15 -0.21 3.74; Ni 2.27 -2.49 -1.84; Ta 2.52 1.77 2.36; Ni -2.71 -2.31 -1.78; Si 1.31 -1.27 -3.55; Ni -0.13 3.77 -1.73; Si 3.66 -1.97 0.06; Ta 0.36 -3.53 2.21; Ta -3.43 1.07 2.35; Si -1.18 2.50 -3.32; Ni 2.21 0.98 -3.62; Ni -2.73 3.03 -1.62; Si 0.57 -4.05 -1.88; Ni -2.86 1.00 -3.40; N 0.93 2.42 3.77; Ni 4.58 0.36 -0.26; N 2.82 0.09 3.76; Ta 0.57 4.09 2.33; N -2.05 2.10 3.77; Si -1.26 -3.05 -3.50; N 1.73 -2.55 3.73; N -1.22 -2.83 3.74; Ni -4.26 2.30 0.35; N -3.12 -0.53 3.78; Si -4.43 1.47 -1.70; Ni 2.00 -4.56 -0.07; Ta 4.42 -0.61 2.26; Ta -2.36 3.77 2.35; Ta 3.34 -3.22 2.29; Si -3.71 -1.18 -3.44; Ta -0.42 1.45 5.18; Ni 4.78 -1.75 -1.90; Ni -5.44 0.09 0.00; Ta 1.47 -0.89 5.17; Si -1.95 -0.29 -5.09; Si 0.60 1.58 -5.19; Ta -1.49 -1.19 5.17; Ni -0.29 -1.82 -5.21; Si -3.69 4.44 0.19; Si -1.93 5.24 -1.61; Ni 4.72 0.31 -3.60; Si 3.80 -3.05 -3.55; Ta 2.55 1.75 5.19; Si 3.11 -0.31 -5.30; Ni 2.13 -4.59 -3.54; N -0.98 4.77 3.81; Si 4.30 -4.52 0.22; Ni 2.25 -2.49 -5.28; Ta 0.40 -3.53 5.16; Ni -0.28 3.78 -5.01; Si 6.17 -1.19 0.09; Ta -3.38 1.15 5.21; Ni -5.46 0.28 -3.32; Ni -2.83 -2.47 -5.18; N 4.74 -2.25 3.73; Ni -2.85 3.10 -4.93; N -5.00 1.85 3.79; Si -3.83 4.31 -3.20; N -0.14 -0.21 6.62; Ta 0.65 4.08 5.21; Si 0.58 -4.01 -5.27; Ta 2.30 -5.80 2.34; Ni -5.44 3.73 -1.53; Ta -6.33 0.86 2.35; Si 3.07 -5.80 -1.82; Ta -5.30 3.60 2.33; Ni -0.43 0.31 -6.81; Ta 4.44 -0.59 5.17; Ta -2.31 3.79 5.22; N 5.78 0.38 3.74; Si -6.47 2.39 0.17; Si -4.55 1.59 -4.97; Ta 3.36 -3.22 5.17; Si 5.45 -3.96 -1.80; N -3.93 4.49 3.82; N 0.94 2.43 6.63; N 3.66 -4.88 3.78; N 2.83 0.09 6.62; Si 1.26 -1.24 -6.98; Ni -2.99 6.55 0.01; Si -1.27 2.53 -6.64; N -2.03 2.13 6.65; N 1.75 -2.55 6.61; N -1.21 -2.84 6.62; Ni 4.79 -1.82 -5.22; Ni 2.12 0.95 -6.97; N -3.10 -0.51 6.65; Ta 6.39 -2.90 2.23; Ni -2.96 1.01 -6.67; Si 6.40 -1.22 -3.47; Si -2.00 5.27 -4.92; Si -6.38 2.47 -3.19; Ni 3.39 -6.75 0.27; Si -1.30 -3.12 -6.88; Ta -4.15 6.12 2.36; Ni 7.19 -2.49 -1.65; Si -3.82 -1.15 -6.72; Ni 4.62 -5.27 -3.49; Ni -2.97 6.52 -3.23; Ta 5.27 -5.54 2.36; Ni -5.44 5.94 0.15; Ni 6.62 -4.73 0.08; Ta 2.29 -5.86 5.19; Ta -0.40 1.45 8.06; Ta -5.26 3.51 5.23; Ni -5.44 3.74 -4.89; Ta 1.47 -0.89 8.06; N -0.95 4.77 6.67; Ta -6.33 0.86 5.23; Ta -1.48 -1.18 8.07; Ni 4.72 0.27 -6.92; N 4.71 -2.25 6.61; Si 3.10 -5.87 -5.20; Ni -7.28 4.41 0.33; Si 3.89 -3.10 -6.93; N -4.98 1.84 6.68; Si 5.64 -4.00 -5.12; Ni 2.20 -4.60 -6.94; Ni -5.54 0.33 -6.62; Ta 2.55 1.75 8.07; Si -4.65 7.11 -1.59; Si 0.39 1.66 -8.48; Ni -5.55 5.81 -3.27; Ta 6.33 -2.92 5.17; Ni -0.45 -1.84 -8.53; Si -2.09 -0.22 -8.49; Si -3.82 4.37 -6.55; N 7.70 -1.94 3.75; Ni -8.07 3.07 -1.62; N 5.78 0.39 6.62; Ta 0.40 -3.53 8.06; Ta -3.37 1.15 8.10; N 6.62 -4.57 3.78; N -6.87 4.21 3.79; N -7.92 1.55 3.82; N -3.91 4.48 6.68; Ni 4.64 -7.50 -1.74; N 3.63 -4.89 6.63; Si 5.78 -7.00 0.19; Ta -4.17 6.15 5.24; Si -7.19 5.32 -1.67; Ta -8.19 3.19 2.34; Ta 0.67 4.09 8.10; Si 8.45 -3.46 0.07; Ni 7.16 -4.61 -3.33; Ni -0.37 3.91 -8.28; Ta 4.43 -0.59 8.06; Si 3.15 -0.33 -8.67; Ta -2.29 3.79 8.11; Ni -2.88 3.14 -8.20; Ta 5.26 -5.56 5.21; Ni 7.32 -2.50 -5.10; Ta 3.35 -3.22 8.05; Ni -3.00 -2.41 -8.48; Ni 2.30 -2.48 -8.68; N -0.09 -0.20 9.48; Si 6.43 -1.23 -6.86; Si 0.60 -3.99 -8.60; Si -6.44 2.50 -6.56; Ta -7.13 5.92 2.34; Si -4.58 1.59 -8.27; N -5.76 6.84 3.81; Ni -2.98 6.55 -6.54; Si -4.59 7.12 -4.90; Si 6.26 -6.81 -3.26; Ni 4.76 -5.29 -6.80; N 0.98 2.45 9.50; Ni -8.01 3.06 -4.86; N 5.56 -7.23 3.81; N 2.81 0.09 9.49; N -1.99 2.10 9.49; Si 8.84 -3.12 -3.38; N 1.74 -2.55 9.48; N -1.21 -2.85 9.49; N -3.07 -0.51 9.52; Ta 9.39 -2.62 2.35; Ni 4.89 -1.88 -8.57; Si -2.10 5.39 -8.32; Si -7.16 5.24 -4.94; Ni 4.76 -7.41 -5.05; Ni -0.69 0.59 -10.18; Ta 2.28 -5.87 8.09; Ta -8.20 3.22 5.23; Ta -5.25 3.50 8.13; Ni 1.82 0.92 -10.10; N 7.67 -1.95 6.64; Ta -6.33 0.86 8.13; Si 0.97 -1.25 -10.24; Ni -5.53 5.83 -6.56; N 6.60 -4.58 6.64; N -6.85 4.20 6.67; Si -1.38 2.90 -9.96; N -7.93 1.55 6.68; Ni -5.41 3.74 -8.17; Ni -3.11 1.21 -10.02; Ta -7.12 5.87 5.22; Ta 6.32 -2.92 8.07; N -0.92 4.76 9.54; Si -1.59 -3.21 -10.15; N 4.69 -2.24 9.47; Si 3.26 -5.95 -8.51; Ni 7.26 -4.64 -6.66; Si -3.96 -1.01 -10.12; N -4.98 1.82 9.57; Ta 9.29 -2.64 5.22; Ta -0.37 1.48 10.90; Ta -4.18 6.15 8.13; Ta -1.41 -1.17 10.94; Ta 5.24 -5.57 8.07; Ta 1.50 -0.93 10.98; N 5.79 0.38 9.50; N -5.78 6.84 6.67; N 3.61 -4.88 9.48; N 5.52 -7.23 6.66; N -3.93 4.48 9.57; Ni 4.80 0.34 -10.22; Si 5.97 -4.24 -8.62; Ni 2.34 -4.63 -10.12; Ta 2.54 1.75 10.95; Si -4.03 3.63 -10.08; Si 4.08 -3.18 -10.22; Ni -5.67 0.52 -9.96; Si 6.42 -6.85 -6.62; Ta 0.39 -3.57 10.93; Ni 7.45 -2.51 -8.46; Ta -3.35 1.18 10.99; Si 8.93 -3.15 -6.69; Si -4.57 6.97 -8.30; Ta -2.32 3.74 10.95; Ta 4.36 -0.57 10.96; Ta 0.73 4.12 11.05; Ta 3.33 -3.24 10.90; Ni -7.98 3.04 -8.30; Ta -8.21 3.22 8.12; Si -7.07 5.23 -8.24; Si 6.50 -1.22 -10.18; Ni 4.88 -7.50 -8.23; Si -6.45 2.78 -10.06; Ta -7.13 5.86 8.11; N 7.66 -1.95 9.53; N 6.60 -4.58 9.50; N -6.86 4.20 9.54; N -7.92 1.55 9.55; Ni 4.91 -5.57 -10.12; Ta 9.28 -2.63 8.11; Ni -5.43 5.58 -10.00; Ta 2.28 -5.86 11.02; Ta -5.30 3.51 11.04; Ta -6.37 0.79 11.02; Ta 6.26 -2.92 10.93; Ni -8.18 1.04 -10.00; N -5.79 6.85 9.56; Ta 5.20 -5.50 10.90; Ta -4.25 6.19 11.04; Si 8.41 -3.76 -10.14; Ni 7.39 -5.92 -10.29; Ta -8.22 3.22 10.99; N -9.82 3.91 9.52; Si 5.98 -7.98 -10.17; Ta -7.18 5.88 10.98; Ta 9.28 -2.62 11.04"}, "run_times": ["relaxations with the learned potential PET-MAD, which propose the guest's sites, 3 runs (96 to 277 atoms): 139 to 812 s each on 16 vCPUs (AMD EPYC).", "r²SCAN relaxation, 2 runs (96 atoms): 77 to 144 s each on 8 vCPUs (AMD EPYC).", "r²SCAN single point, with a search for lower electronic states, in the DFT code, 2 runs (96 atoms): 352 to 654 s each on 8 vCPUs (AMD EPYC).", "PBEsol stresses of the perfect crystal, for its lattice, in the DFT code (8 atoms): 54 s on 16 vCPUs (AMD EPYC).", "PBEsol single point, with a search for lower electronic states, in the DFT code, 2 runs (96 atoms): 284 to 303 s each on 8 vCPUs (AMD EPYC, AMD EPYC 9755).", "RPBE stresses of the perfect crystal, for its lattice, in the DFT code (8 atoms): 49 s on 16 vCPUs (AMD EPYC).", "RPBE single point, with a search for lower electronic states, in the DFT code, 2 runs (96 atoms): 293 to 482 s each on 8 vCPUs (AMD EPYC, Intel Xeon).", "r²SCAN relaxation, 8 runs (277 atoms): 493 to 1,201 s each on 16 vCPUs (AMD EPYC, AMD EPYC 9755, Intel Xeon, Intel Xeon 6975P-C).", "r²SCAN relaxation, 15 runs (277 atoms): 21 to 45 s each on one H100.", "r²SCAN single point, with a search for lower electronic states, in the DFT code, 2 runs (277 atoms): 90 to 620 s each on one H200.", "r²SCAN single point, with a search for lower electronic states, in the DFT code, 10 runs (277 atoms): 90 to 814 s each on one H100.", "PBEsol single point, with a search for lower electronic states, in the DFT code, 4 runs (277 atoms): 46 to 87 s each on one H100.", "PBEsol single point, with a search for lower electronic states, in the DFT code, 2 runs (277 atoms): 42 to 70 s each on one H200.", "RPBE single point, with a search for lower electronic states, in the DFT code, 4 runs (277 atoms): 53 to 94 s each on one H100.", "RPBE single point, with a search for lower electronic states, in the DFT code, 2 runs (277 atoms): 54 to 83 s each on one H200.", "r²SCAN relaxation (277 atoms): 28 s on one H200.", "r²SCAN relaxation, 4 runs (277 atoms): 604 to 939 s each on 32 vCPUs (Intel Xeon 6975P-C)."]}